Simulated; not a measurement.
{"formula": "Hf2RhAu3", "space_group": "P4mm", "property": "relaxed structure and formation energy", "method": {"name": "r²SCAN", "program": "our DFT code", "known_error": "On alloys and other crystals with few anions or none in our tests, it missed measured formation enthalpies by 0.05 eV per atom and volumes by 1.5% on average. Its competing phases and elements may have used any of our builds. Put on one zero, their energies agreed within 0.13 meV per atom in nine of ten, but about one magnetic run in fifty ended in another state."}, "notes": ["A learned potential took the relaxation's first steps, and DFT finished it. No distortion of lower symmetry was looked for, except any that an order of spins or orbitals brings, so the crystal may be unstable against one.", "The values with spin–orbit coupling rest on a further run, with no atom moved. All the others leave it out. In our tests on six compounds, our DFT code and VASP differed by 0.01 eV per atom on average in the coupling's effect on the formation energy.", "The hull is built from a list of measured and predicted phases of these elements, in the same method. Most of those were relaxed by a learned potential and then loosely by DFT, which in a few left the potential's cell as it was.", "In our tests the cohesive energies of 22 transition metals missed by 0.4 eV per atom on average, and a compound carries its elements' errors in proportion.", "The states at the Fermi level are averaged over about 0.1 eV.", "A label such as Hf1 counts that element's sites, in the structure's order.", "The formation energy is relative to hcp Hf, fcc Rh and fcc Au.", "Our list of phases has no other structure of this formula, so none was compared."], "structure": {"cell": {"a": 3.504, "c": 8.684}, "sites": [["Hf", "1a", 0, 0, 0], ["Hf", "1b", 0.5, 0.5, 0.4803], ["Rh", "1a", 0, 0, 0.331], ["Au", "1a", 0, 0, 0.6572], ["Au", "1b", 0.5, 0.5, 0.1583], ["Au", "1b", 0.5, 0.5, 0.8291]], "relaxed_in": "r²SCAN", "before_relaxation": {"source": "a calculated one from the Open Quantum Materials Database", "space_group": "P4mm", "cell": {"a": 3.521, "c": 8.728}, "sites": [["Hf", "1a", 0, 0, 0], ["Hf", "1b", 0.5, 0.5, 0.4807], ["Rh", "1a", 0, 0, 0.3314], ["Au", "1a", 0, 0, 0.6572], ["Au", "1b", 0.5, 0.5, 0.159], ["Au", "1b", 0.5, 0.5, 0.8296]]}}, "values": {"formation_energy_eV_per_atom": -0.715, "energy_above_hull_meV_per_atom": 0, "cohesive_energy_eV_per_atom": 5.45, "band_gap_eV": 0.0, "states_at_fermi_level_per_eV_per_atom": 0.43, "unenhanced_sommerfeld_coefficient_mJ_per_K2_per_mol_of_atoms": 1.02, "density_g_per_cm3": 16.37, "volume_Å3_per_atom": 17.77, "magnetic_order": "none", "formation_energy_with_spin_orbit_eV_per_atom": -0.744, "band_gap_with_spin_orbit_eV": 0.0, "states_at_fermi_level_with_spin_orbit_per_eV_per_atom": 0.43, "dimensions_of_bonding": 3, "is_polar": true, "nearest_neighbours_Å": {"Hf–Au": 2.8, "Hf–Rh": 2.8, "Rh–Au": 2.83, "Au–Au": 2.86}, "neighbours": {"Hf1": "9 Au (4 at 2.83, 4 at 2.89 and 1 at 2.98 Å), 1 Rh at 2.87 Å and 4 Hf at 3.50 Å", "Hf2": "6 Au (1 at 2.80, 4 at 2.91 and 1 at 3.03 Å), 4 Rh at 2.80 Å and 4 Hf at 3.50 Å", "Rh": "5 Hf (4 at 2.80 and 1 at 2.87 Å) and 5 Au (1 at 2.83 and 4 at 2.90 Å)", "Au1": "1 Rh at 2.83 Å, 4 Au at 2.89 Å and 5 Hf (4 at 2.91 and 1 at 2.98 Å)", "Au2": "5 Hf (1 at 2.80 and 4 at 2.83 Å), 1 Au at 2.86 Å and 4 Rh at 2.90 Å", "Au3": "5 Au (1 at 2.86 and 4 at 2.89 Å) and 5 Hf (4 at 2.89 and 1 at 3.03 Å)"}, "shortest_distances_of_other_pairs_Å": {"Rh–Rh": 3.5}, "lowest_mixture_of_other_formulas": [{"formula": "HfAu2", "space_group": "I4/mmm", "share_of_atoms": 0.667, "formation_energy_eV_per_atom": -0.596, "structure_is_from": "the Materials Project"}, {"formula": "Hf3Rh5", "space_group": "Pbam", "share_of_atoms": 0.222, "formation_energy_eV_per_atom": -0.945, "structure_is_from": "the Materials Project"}, {"formula": "HfRhAu2", "space_group": "P4/nmm", "share_of_atoms": 0.111, "formation_energy_eV_per_atom": -0.633, "structure_is_from": "Alexandria"}], "energy_above_that_mixture_meV_per_atom": -37}, "notes_on_the_results": {"notes": ["The relaxed crystal is itself among the listed phases, one from OQMD.", "No lower state came from starting with parallel or opposed spins. The first, coarse run had moments, which died in the relaxation."]}, "run_times": {"relaxation_and_ground_state": ["The learned potential PET-MAD, first guess at the structure, which DFT may not use (6 atoms): 12 s on 4 vCPUs (Intel Xeon).", "Our DFT code, r²SCAN single point, 12 runs: from 7 s (6 atoms, 300 k-points, light settings) to 56 s (12 atoms, 144 k-points, spin-polarised, light settings) on 4 vCPUs, summing to 5.1 min.", "Our DFT code, r²SCAN relaxation, 3 runs (6 atoms): from 27 s (384 k-points, spin-polarised, 5 steps) to 1.7 min (784 k-points, 4 steps) on 4 vCPUs, summing to 3.0 min.", "Our DFT code, r²SCAN single point with band energies (6 atoms, 384 k-points, bands at 205 k-points): 14 s on 4 vCPUs (AMD EPYC 9R45).", "Our DFT code, r²SCAN single point with density of states (6 atoms, 216 k-points, 1,728-point k-mesh for the density of states): 13 s on 4 vCPUs (AMD EPYC 9R45).", "Our DFT code, r²SCAN+SOC single point with density of states (6 atoms, 216 k-points, 1,728-point k-mesh for the density of states): 77 s on 4 vCPUs (Intel Xeon 6975P-C).", "Together these used 40 vCPU-minutes."]}}